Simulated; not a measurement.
{"formula": "LaTeF", "space_group": "P6_3/mmc", "property": "Seebeck coefficient against doping and temperature", "of": {"carriers": "holes"}, "method": {"name": "Boltzmann equation at a constant relaxation time, on r²SCAN's bands with spin–orbit coupling", "program": "The DFT code and BoltzTraP2 26.3.1", "known_error": "In our only tests with gaps over 1 eV in r²SCAN, on three oxides and TiCoSb, whose gaps reach 2.2 eV, it fell short of all 14 measured coefficients, typically by a third. Our checks add no k-points between the lines that a note describes, so a value can occasionally be off by several times what they show, above all where many bands cross near an edge, as in a supercell."}, "notes": ["Each mass is that of one parabolic band with as many holes and the same conductivity or Seebeck coefficient.", "The values without an axis are for grains of all orientations side by side.", "While one sign of carrier conducts, the coefficient depends on how the relaxation time changes with energy, and not on its length. The second set of values has scattering in proportion to the density of states, which in doped crystals missed measurements by more, nearly always falling short, and sometimes had the wrong sign.", "Doping only moves the Fermi level in the static crystal's bands, which is crude at 10²¹ per cm³. Phonon drag and polarons are left out, and whether the crystal can be so doped or so heated isn't calculated.", "The remaining notes are on the crystal's structure and ground state.", "The gap in r²SCAN is typically 20 to 30% too narrow, by our tests.", "With spin–orbit coupling a gap in r²SCAN is usually too narrow, so it needn't be nearer the real one than the gap without."], "caution": "Some of these results are doubtful; see the notes after them.", "structure": {"cell": {"a": 4.312, "c": 9.073}, "sites": [["La", "2c", "1/3", "2/3", 0.25], ["Te", "2a", 0, 0, 0], ["F", "2d", "1/3", "2/3", 0.75]], "relaxed_in": "r²SCAN", "starting_structure": "a calculated one, made by putting other elements into a structure from the Materials Project or the Crystallography Open Database and relaxing it with the learned potential PET-OMat"}, "values": {"net_doping_per_cm3": [1e+18, 1e+19, 1e+20, 1e+21], "seebeck_coefficient_microvolt_per_K": {"300 K": [398, 210, 77, 38], "600 K": [510, 316, 154, 73], "900 K": [578, 396, 220, 105]}, "seebeck_coefficient_with_scattering_by_density_of_states_microvolt_per_K": {"300 K": [339, 152, 24, 15], "600 K": [432, 238, 73, 25], "900 K": [471, 299, 122, 36]}, "seebeck_coefficient_by_axis_microvolt_per_K": {"a": {"300 K": [395, 207, 72, 39], "600 K": [503, 309, 146, 75], "900 K": [574, 389, 213, 109]}, "c": {"300 K": [414, 226, 95, 37], "600 K": [538, 344, 178, 68], "900 K": [592, 421, 239, 97]}}, "conductivity_over_relaxation_time_1e18_per_ohm_m_s": {"300 K": [0.055, 0.52, 3.9, 26], "600 K": [0.043, 0.42, 3.5, 26], "900 K": [0.036, 0.35, 3.2, 25]}, "conductivity_over_relaxation_time_by_axis_1e18_per_ohm_m_s": {"a": {"300 K": [0.068, 0.65, 4.6, 28], "600 K": [0.051, 0.5, 4.1, 28], "900 K": [0.042, 0.41, 3.6, 27]}, "c": {"300 K": [0.027, 0.27, 2.5, 23], "600 K": [0.025, 0.25, 2.4, 22], "900 K": [0.025, 0.24, 2.3, 21]}}, "undoped_seebeck_coefficient_microvolt_per_K": {"600 K": -216, "900 K": -165}, "undoped_seebeck_coefficient_with_scattering_by_density_of_states_microvolt_per_K": {"600 K": -472, "900 K": -365}, "undoped_seebeck_coefficient_by_axis_microvolt_per_K": {"a": {"600 K": -52, "900 K": -49}, "c": {"600 K": -543, "900 K": -376}}, "undoped_conductivity_over_relaxation_time_1e18_per_ohm_m_s": {"600 K": 0.00014, "900 K": 0.0068}, "undoped_conductivity_over_relaxation_time_by_axis_1e18_per_ohm_m_s": {"a": {"600 K": 0.00014, "900 K": 0.0066}, "c": {"600 K": 0.00014, "900 K": 0.0073}}, "undoped_carriers_of_each_sign_per_cm3": {"600 K": 1300000000000000.0, "900 K": 7.1e+16}, "fermi_level_below_the_valence_band_top_eV": {"300 K": [-0.06, 0.01, 0.13, 0.39], "600 K": [-0.18, -0.05, 0.1, 0.38], "900 K": [-0.33, -0.15, 0.05, 0.36]}, "conductivity_mass_in_electron_masses": {"300 K": [0.52, 0.54, 0.72, 1.1], "600 K": [0.66, 0.68, 0.8, 1.1], "900 K": [0.79, 0.8, 0.88, 1.1]}, "seebeck_mass_in_electron_masses": {"300 K": [0.48, 0.49, 0.57, 1.3], "600 K": [0.57, 0.58, 0.68, 1.3], "900 K": [0.72, 0.73, 0.82, 1.3]}, "highest_power_factor_over_relaxation_time_1e10_W_per_m_K2_s": {"300 K": 3.9, "600 K": 14, "900 K": 28}, "doping_at_that_power_factor_per_cm3": {"300 K": 9e+20, "600 K": 1e+21, "900 K": 1e+21}, "seebeck_coefficient_at_that_power_factor_microvolt_per_K": {"300 K": 41, "600 K": 73, "900 K": 105}, "with_a_coefficient_of_at_least_100_microvolt_per_K": {"highest_power_factor_over_relaxation_time_1e10_W_per_m_K2_s": {"300 K": 2.6, "600 K": 12}, "doping_at_that_power_factor_per_cm3": {"300 K": 3e+19, "600 K": 4e+20}, "seebeck_coefficient_at_that_power_factor_microvolt_per_K": {"300 K": 140, "600 K": 101}}, "gap_of_these_bands_eV": 1.01}, "ground_state": {"method": "r²SCAN", "program": "dft", "energy_above_hull_meV_per_atom": 9, "magnetic_order": "none"}, "notes_on_the_results": {"notes": ["The undoped crystal's own electrons and holes change the coefficient by 10 μV/K or more up to 10¹⁸ per cm³ at 900 K, and the second set's often at heavier doping and lower temperature too. Those values hang on the gap, and on giving electrons and holes the same relaxation time. r²SCAN usually makes a gap too narrow. HSE06 gives these bands a gap of 1.36 eV.", "The bands have a gap of 1.01 eV, against a gap of 1.27 eV without spin–orbit coupling. r²SCAN puts empty f bands too low and filled ones too high, so these results would be unreliable if the narrow f bands of La lay near a band edge, which this calculation doesn't tell.", "Within 0.3 eV of their top, the valence bands have maxima at Γ (one valley) and at Γ (one valley, 0.25 eV lower).", "The sums count the calculated bands' states within 1.2 eV of the band edges, with BoltzTraP2's limit on the Fermi function's argument (fd._FD_XMAX) set to 60. For the second set, our script finds the mean squared velocity at each energy in bins of 0.005 meV, on up to eight randomly shifted k-meshes.", "BoltzTraP2 interpolated the bands from 162 k-points that symmetry leaves distinct, and misses further points near the edges by about 1 meV. The crystal's lattice planes lie up to 9.1 Å apart, so each k-point near a band edge was put on a line of 16 across the zone, at right angles to those planes. As a check, the sums were repeated with lines of half as many, and with a Fourier series that is smoother from one line to the next, each time with other random shifts. That changes the given tables of Seebeck coefficients and conductivities by 1% or less, with a coefficient's size taken as at least 86 μV/K and at most 500.", "The undoped values hang on the gap, and the coefficient above all on the assumption that electrons and holes have the same relaxation time. At 600 and 900 K they hold only for a perfect crystal, since a real one's defects can outnumber so few carriers. At 300 K so few carriers cross the gap that they aren't given.", "The highest power factor is sought among the dopings of 10¹⁷ to 10²¹ per cm³ that give the coefficient the carriers' own sign, and leave the Fermi level within 0.5 eV of the gap. At 600 and 900 K it is still rising at one of those limits. At 300 and 600 K its coefficient is under 100 μV/K in size, so the carriers' own conduction of heat would leave a poor thermoelectric.", "The remaining notes are on the crystal's structure and ground state.", "The crystal lies 9 meV per atom above another structure of this formula, one from OQMD in space group P-6m2."]}, "run_times": {"this_property": ["r²SCAN+SOC single point with band energies, 2 runs (6 atoms, 81 k-points): 9 s (bands at 38 k-points) and 15 s (bands at 36 k-points) on 16 vCPUs (Intel Xeon).", "r²SCAN+SOC single point with band energies (6 atoms, 81 k-points, bands at 13 k-points): 14 s on 4 vCPUs (Intel Xeon).", "r²SCAN+SOC single point with band energies (6 atoms, 81 k-points, bands at 105 k-points): 90 s on 4 vCPUs (Intel Xeon).", "BoltzTraP2, band interpolation and Boltzmann transport, 3 runs (6 atoms, 8 bands): from 11 s to 12 s (both of those: 162 irreducible k-points) on 4 vCPUs (AMD EPYC), summing to 34 s.", "BoltzTraP2, band interpolation and search for valleys (6 atoms, 8 bands, 63 irreducible k-points): 3 s on 4 vCPUs (AMD EPYC).", "Together these used 16 vCPU-minutes."]}}